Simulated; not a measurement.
{"formula": "Fe3Ni13", "space_group": "Amm2", "property": "magnetocrystalline anisotropy and orbital moments", "method": {"name": "r²SCAN with spin–orbit coupling, in the projected form, by second variation, summed by tetrahedra, without the spins' canting", "program": "dft", "known_error": "On 20 ferromagnetic metals in our tests, given their measured structures and orders, it had the measured easy direction for 16 and the anisotropy constant within a factor of two for 10, but another order can reverse its sign. r²SCAN has no unique form for spins that can tilt. On 60 random magnets with small cells, in the DFT code but with smearing, older PAW data and coarser k-meshes, the spin–orbit part in its multicollinear form, which we trust less, differed from the projected form's by a median of 21%, and had the other sign for 6."}, "notes": ["The anisotropy field is 2K/M, the magnetic hardness is √(K/μ₀M²), and the bound on the energy product is for a coercivity as large as that field.", "The anisotropy is for 0 K, and includes the dipolar energy. We haven't tested the orbital moments against measurements.", "An element's sites are numbered as they come in the structure.", "The remaining notes are on the crystal's structure and ground state.", "r²SCAN puts the magnetic metals Cr, Fe and Co too low in energy beside many of their compounds, so one that has been made can seem unstable, most of all where that element is among its competing phases.", "r²SCAN can give a metal moments that are too large, or that the real one lacks, and can choose the wrong order."], "caution": "Some of these results are doubtful; see the notes after them.", "values": {"anisotropy_constant_MJ_per_m3": 0.18, "anisotropy_energy_meV_per_magnetic_atom": 0.012, "easy_axis": "a", "hard_axis": "c", "direction_is_clear_of_the_k_point_error": true, "anisotropy_field_T": 0.38, "magnetic_hardness_parameter": 0.39, "bound_on_the_energy_product_kJ_per_m3": 254, "spin_magnetisation_T": 1.22, "orbital_moments_μB": {"spins along a": {"Fe1": 0.054, "Fe2": 0.051, "Ni1": 0.049, "Ni2": 0.052, "Ni3": 0.042, "Ni4": 0.055, "Ni5": 0.05, "Ni6": 0.049, "Ni7": 0.047}, "spins along b": {"Fe1": 0.059, "Fe2": 0.057, "Ni1": 0.051, "Ni2": 0.049, "Ni3": 0.045, "Ni4": 0.053, "Ni5": 0.048, "Ni6": 0.05, "Ni7": 0.047}}}, "structure": {"cell": {"a": 4.953, "b": 8.096, "c": 8.598}, "sites": [["Fe", "2a", 0, 0, 0], ["Fe", "4c", 0.2498, 0, 0.2626], ["Ni", "2a", 0, 0, 0.5106], ["Ni", "2b", 0.5, 0, 0.0099], ["Ni", "2b", 0.5, 0, 0.5107], ["Ni", "4c", 0.2515, 0, 0.7593], ["Ni", "4d", 0, 0.2492, 0.1735], ["Ni", "4e", 0.5, 0.2487, 0.1741], ["Ni", "8f", 0.2512, 0.2492, 0.4254]], "relaxed_in": "r²SCAN", "starting_structure": "a calculated one from the Alexandria database"}, "ground_state": {"method": "r²SCAN", "program": "dft", "energy_above_hull_meV_per_atom": 75, "magnetic_order": "ferromagnetic"}, "notes_on_the_results": {"notes": ["Spin–orbit coupling is added to the collinear state by second variation. In r²SCAN the spin moments within atomic spheres are Fe1 3.08, Fe2 3.01, Ni1 0.77, Ni2 0.80, Ni3 0.70, Ni4 0.76, Ni5 0.81, Ni6 0.82, Ni7 0.79 μB. The magnetic atoms are taken to be those of Fe1, Fe2, Ni1, Ni2, Ni3, Ni4, Ni5, Ni6 and Ni7.", "The easiest direction is a. Spins along b cost 0.0123 meV per magnetic atom more, and along c, the hardest, 0.0137. The barrier between the first two is K = 0.183 MJ/m³, to within about 0.024 from the k-points and how they are summed.", "In meV per magnetic atom, the energy along b less that along a is made of +0.0026 from spin–orbit coupling in second variation with smearing, +0.0022 from removing the smearing and +0.0075 from the dipolar fields between the atoms (without a sample's shape). Half the change in each element's spin–orbit energy is Fe −0.0110, Ni +0.0137. That splits what two elements cause together equally between them, and would add up to the first part if second order were exact. The shares leave out what removing the smearing adds, so they are at best a rough guide to which element causes the anisotropy.", "Orbital moments are means over a site's atoms, projected on orthogonalised (Löwdin) atomic orbitals, in second variation, and positive where parallel to the atom's spin.", "The elements' parts nearly cancel, so second variation may be far off a self-consistent result.", "The dipolar part is summed over the spin density of the run without spin–orbit coupling. It leaves out each atom's field on itself, taking an atom to be all the points that lie nearest to it.", "In its projected form, r²SCAN sees the spin density only along the direction that is being tested, so a tilt of the spins away from that direction has no exchange field. Symmetry lets the spins cant when they lie along some of these directions. The projected form leaves out the energy of that canting, which can exceed the whole anisotropy, and reverse its sign.", "The finest k-mesh has 6,750 points. The directions' energies are summed on it by tetrahedra, which have no smearing but converge more slowly with the k-mesh. The density, the spin and orbital moments and the elements' shares have a Gaussian smearing of 0.1 eV. The PAW data and the cutoff, of 561 eV, are the defaults of the DFT code.", "The remaining notes are on the crystal's structure and ground state.", "Another structure of this formula, one from Alexandria in space group P-6m2, lies 55 meV per atom below the crystal."]}, "run_times": {"this_property": ["r²SCAN single point (16 atoms, 250 k-points, spin-polarised): 57 s on 8 vCPUs (Intel Xeon).", "NumPy and SciPy, dipolar sum over the spin density: 7 s on 8 vCPUs (Intel Xeon).", "r²SCAN single point with force-theorem magnetic anisotropy, continued from the converged state, 2 runs (16 atoms, 250 k-points, spin-polarised): 9.4 min (2,000-point k-mesh for the non-self-consistent bands) and 27 min (6,750-point k-mesh for the non-self-consistent bands) on 8 vCPUs (Intel Xeon).", "Together these used 4.9 vCPU-hours."]}}